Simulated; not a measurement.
{"formula": "GeRuS", "space_group": "Pmn2_1", "property": "quasiparticle band gap", "method": {"name": "G₀W₀ from r²SCAN, without phonons or spin–orbit coupling, but for the values that name the coupling", "program": "dft", "known_error": "In our tests on nine compounds of Fe, Co, Ni, Ru or Pt without moments, whose gaps are under 3 eV, G₀W₀ from r²SCAN missed the measured gap by 0.25 eV on average, and was usually too wide."}, "notes": ["For the gap with spin–orbit coupling, each band edge is moved as the coupling moves it in r²SCAN.", "The DFT code gives the quasiparticle levels, and our own scripts extrapolate them in plane waves and k-points and interpolate them onto a denser mesh of k-points.", "Coordinates of k are in the reciprocal axes of the conventional cell."], "structure": {"cell": {"a": 8.892, "b": 6.09, "c": 5.286}, "sites": [["Ge", "2a", 0, 0.1053, 0], ["Ge", "4b", 0.1599, 0.6051, 0.1683], ["Ru", "2a", 0, 0.7513, 0.811], ["Ru", "4b", 0.1678, 0.2412, 0.3454], ["S", "2a", 0, 0.3654, 0.657], ["S", "4b", 0.1737, 0.869, 0.5116]], "relaxed_in": "r²SCAN", "starting_structure": "a calculated one from the Alexandria database"}, "values": {"band_gap_eV": 1.02, "gap_type": "indirect", "valence_top_at": "near k = (0.33, 0.5, 0)", "conduction_bottom_at": "near k = (0.2, 0, 0)", "least_direct_gap_eV": 1.23, "least_direct_gap_at": "near k = (0.21, 0.27, 0)", "numerical_error_eV": 0.1, "quasiparticle_weight_at_valence_top": 0.75, "quasiparticle_weight_at_conduction_bottom": 0.74, "gap_between_the_same_states_in_r²SCAN_eV": 0.76, "gap_between_the_same_states_with_bare_exchange_eV": 6.5, "band_gap_with_spin_orbit_eV": 0.96, "least_direct_gap_with_spin_orbit_eV": 1.19}, "ground_state": {"method": "r²SCAN", "program": "dft", "energy_above_hull_meV_per_atom": 0, "band_gap_eV": 0.76, "magnetic_order": "none"}, "notes_on_the_results": {"notes": ["On 18 k-points, with the screening and the empty bands cut off at 100 eV, G₀W₀'s gap is an unconverged 1.06 eV. Extrapolating the mesh, from 8 and 18 points, changes that by −0.01 eV. Extrapolating the basis, by runs with harder PAW files and cutoffs of up to 260 eV on a coarser mesh, and by a remainder that is fitted to higher cutoffs in small cells, changes it by −0.04 eV. An edge lies between the mesh's points, where the correction is interpolated. The numerical error is about ±0.10 eV, mostly from interpolating between the mesh's k-points."]}, "run_times": {"this_property": ["G₀W₀@r²SCAN quasiparticle energies with their ground state, 4 runs (18 atoms): from 18 s (2 k-points, 758 bands, 100 eV screening cutoff) to 98 s (2 k-points, 1,486 bands, 165 eV screening cutoff) on 4 vCPUs (Intel Xeon), summing to 4.5 min.", "G₀W₀@r²SCAN quasiparticle energies with their ground state, 2 runs (18 atoms): 47 s (2 k-points, 2,833 bands, 260 eV screening cutoff) and 52 s (18 k-points, 758 bands, 100 eV screening cutoff) on 16 vCPUs.", "r²SCAN single point with band energies, 2 runs (18 atoms, 90 k-points): 37 s (bands at 7 k-points) and 42 s (bands at 1 k-point) on 4 vCPUs (Intel Xeon).", "r²SCAN+SOC single point with band energies (18 atoms, 75 k-points, with a search for the band edges over many further k-points): 24 s on 16 vCPUs (AMD EPYC).", "Together these used 56 vCPU-minutes."]}}